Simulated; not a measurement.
{"formula": "K3TlBr6", "space_group": "P2_1/c", "property": "electric field gradients and quadrupole couplings", "method": {"name": "r²SCAN+rVV10", "program": "dft", "known_error": "In our tests on 74 crystals, 83 quadrupole couplings of various elements lay typically 10% from the measured ones, and within 25% four times in five, though small ones can be far off."}, "notes": ["The gradients are for atoms at rest. Vzz is the tensor's principal value of largest size. A coupling is the size of eQVzz/h, for the isotope's tabulated quadrupole moment Q (Stone, IAEA, INDC(NDS)-0833, 2021). A site's number counts its element's sites in the structure's order.", "Spin–orbit coupling is left out, which can move the gradients at and beside Tl. In our tests it moved some heavy elements' by next to nothing, and Bi's in Bi₂Se₃ by over half.", "We haven't compared a gradient at Tl with measurement, so the known error doesn't cover it.", "The remaining notes are on the crystal's structure and ground state.", "The gap of a halide in r²SCAN+rVV10 is typically 25 to 35% too narrow, by our tests."], "caution": "Some of these results are doubtful; see the notes after them.", "structure": {"cell": {"a": 7.476, "b": 8.321, "c": 13.072, "beta": 123.1}, "sites": [["K", "2a", 0, 0, 0], ["K", "4e", 0.2073, 0.0967, 0.7488], ["Tl", "2d", 0.5, 0, 0.5], ["Br", "4e", 0.1378, 0.1664, 0.4432], ["Br", "4e", 0.2745, 0.7108, 0.4288], ["Br", "4e", 0.4067, 0.05, 0.2682]], "relaxed_in": "r²SCAN+rVV10", "starting_structure": "a calculated one from the Alexandria database"}, "values": {"sites": {"K1": {"Vzz_1e21_V_per_m2": 0.64, "asymmetry": 0.09, "isotope": "39K", "quadrupole_coupling_size_MHz": 0.93, "highest_NQR_line_MHz": 0.466}, "K2": {"Vzz_1e21_V_per_m2": -0.94, "asymmetry": 0.92, "isotope": "39K", "quadrupole_coupling_size_MHz": 1.37, "highest_NQR_line_MHz": 0.774}, "Tl": {"Vzz_1e21_V_per_m2": 4.42, "asymmetry": 0.42}, "Br1": {"Vzz_1e21_V_per_m2": 27.9, "asymmetry": 0.03, "Vzz_axis": "towards a neighbouring Tl", "isotope": "79Br", "quadrupole_coupling_size_MHz": 209, "highest_NQR_line_MHz": 104}, "Br2": {"Vzz_1e21_V_per_m2": 27.3, "asymmetry": 0.13, "Vzz_axis": "towards a neighbouring Tl", "isotope": "79Br", "quadrupole_coupling_size_MHz": 204, "highest_NQR_line_MHz": 102}, "Br3": {"Vzz_1e21_V_per_m2": 29.6, "asymmetry": 0.14, "Vzz_axis": "towards a neighbouring Tl", "isotope": "79Br", "quadrupole_coupling_size_MHz": 221, "highest_NQR_line_MHz": 111}}}, "ground_state": {"method": "r²SCAN+rVV10", "program": "dft", "energy_above_hull_meV_per_atom": 4, "magnetic_order": "none"}, "notes_on_the_results": {"notes": ["By Löwdin's projections, Br1's p orbital along the axis of Vzz holds 1.66 electrons, and the two across it 1.94 each on average; Br2's p orbital along the axis of Vzz holds 1.67 electrons, and the two across it 1.94 each on average; Br3's p orbital along the axis of Vzz holds 1.65 electrons, and the two across it 1.94 each on average. These counts move charge from anions to cations, so they compare only between sites with like neighbours, and to about 0.03 electron. In our tests such counts followed large changes of a gradient, but not always those of about 10%.", "Where the asymmetry is near 1, Vzz's sign and axis say little.", "The remaining notes are on the crystal's structure and ground state.", "Learned potentials relaxed some other structures of this formula and put them higher, and DFT didn't calculate them, so one may still be lower."]}, "run_times": {"this_property": ["r²SCAN+rVV10 single point with electric field gradients (20 atoms, 60 k-points): 27 s on 16 vCPUs (Intel Xeon).", "r²SCAN+rVV10 single point (20 atoms, 60 k-points): 21 s on 16 vCPUs (Intel Xeon).", "Together these used 13 vCPU-minutes."]}}